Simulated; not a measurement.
{"formula": "Rh2GeSb", "space_group": "Pmc2_1", "property": "surface energy and work function", "of": {"face": "(0 1 0)", "terminations": ["Ge, with Rh at 0.74 Å beneath it as cut", "Sb, with Rh at 0.62 Å beneath it as cut"]}, "method": {"name": "r²SCAN on a slab", "program": "dft", "known_error": "In our r²SCAN tests, work functions were 0.2 eV too low on average and up to 0.7 (37 faces of 16 crystals), and five elements' mean surface energies within 21% of measurement; compounds' are untested."}, "notes": ["The surface stress is rough: in our test on one face of a metal, it went from 0.8 to 1.9 N/m with the mesh and the thickness.", "The cut breaks 9.5 Rh–Ge (2.41 to 2.96 Å), 9.5 Rh–Rh (3.14 Å) and 9.5 Rh–Sb (2.61 to 2.63 Å) bonds per nm², for the two new faces together.", "The slab's two sides differ, so its energy and stress are their means, and any pair of numbers is in the order of the terminations.", "The slab is bare and stoichiometric. A learned potential (PET-OMat) chose its cut and starting positions, from which r²SCAN relaxed it, with its middle held. A reconstruction may have been missed, and no other thickness was tried.", "The values leave out spin–orbit coupling."], "values": {"mean_surface_energy_J_per_m2": 1.45, "work_function_eV": [4.42, 4.81], "mean_tensile_surface_stress_averaged_over_directions_N_per_m": -0.2, "outer_atoms_move_out_from_slab_middle_A": [{"Ge": -0.32}, {"Sb": 0.11}]}, "structure": {"cell": {"a": 3.705, "b": 6.448, "c": 5.701}, "sites": [["Rh", "2a", 0, 0.0697, 0], ["Rh", "2b", 0.5, 0.4627, 0.0103], ["Ge", "2a", 0, 0.3474, 0.7163], ["Sb", "2b", 0.5, 0.1655, 0.3215]], "relaxed_in": "r²SCAN", "starting_structure": "a calculated one from the Open Quantum Materials Database", "slab": {"atoms": 16, "thickness_A": 12.9, "surface_cell": {"a": 3.71, "b": 5.7, "gamma": 90.0}}}, "ground_state": {"method": "r²SCAN", "program": "dft", "energy_above_hull_meV_per_atom": 15, "magnetic_order": "none"}, "notes_on_the_results": {"notes": ["The remaining notes are on the crystal's structure and ground state.", "The crystal lies 15 meV per atom above another structure of this formula, one built by analogy with a form of Rh₂GeP, in space group P2_1/c."]}, "run_times": {"this_property": ["The learned potential PET-OMat, first guess at the structure, which DFT may not use (8 atoms): 9 s on 4 vCPUs (AMD EPYC).", "The learned potential PET-OMat, screening and relaxations of candidate slabs, 3 runs (at most 112 atoms): from 59 s (1 face) to 2.7 min (13 faces) on 16 vCPUs, summing to 4.7 min.", "r²SCAN relaxation in a fixed cell, 3 runs (cell with vacuum): from 23 s (16 atoms, 70 k-points, 7 steps) to 78 s (32 atoms, 35 k-points, 7 steps) on 16 vCPUs, summing to 2.5 min.", "r²SCAN single point, 6 runs: from 14 s (8 atoms, 1,650 k-points) to 99 s (32 atoms, 80 k-points, cell with vacuum) on 16 vCPUs, summing to 5.6 min.", "Together these used 3.4 vCPU-hours.", "These runs were for 3 cuts of its faces together."]}}